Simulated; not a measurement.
{"formula": "LaRhCuGa2", "space_group": "P4/nmm", "property": "electric field gradients and quadrupole couplings", "method": {"name": "r²SCAN", "program": "dft", "known_error": "In our tests on 74 crystals, 83 quadrupole couplings of various elements lay typically 10% from the measured ones, and within 25% four times in five, though small ones can be far off."}, "notes": ["The gradients are for atoms at rest. Vzz is the tensor's principal value of largest size. A coupling is the size of eQVzz/h, for the isotope's tabulated quadrupole moment Q (Stone, IAEA, INDC(NDS)-0833, 2021). A site's number counts its element's sites in the structure's order."], "caution": "Some of these results are doubtful; see the notes after them.", "values": {"sites": {"La": {"Vzz_1e21_V_per_m2": -2.95, "asymmetry": 0.0, "isotope": "139La", "quadrupole_coupling_size_MHz": 14.7, "highest_NQR_line_MHz": 3.15}, "Rh": {"Vzz_1e21_V_per_m2": 7.44, "asymmetry": 0.0}, "Cu": {"Vzz_1e21_V_per_m2": -0.2, "asymmetry": 0.0, "Vzz_axis": "along c (towards a neighbouring Ga)", "isotope": "63Cu", "quadrupole_coupling_size_MHz": 1.07, "highest_NQR_line_MHz": 0.536}, "Ga1": {"Vzz_1e21_V_per_m2": -4.8, "asymmetry": 0.0, "isotope": "69Ga", "quadrupole_coupling_size_MHz": 19.8, "highest_NQR_line_MHz": 9.92}, "Ga2": {"Vzz_1e21_V_per_m2": -2.08, "asymmetry": 0.0, "isotope": "69Ga", "quadrupole_coupling_size_MHz": 8.59, "highest_NQR_line_MHz": 4.3}}}, "structure": {"origin_choice": 2, "cell": {"a": 4.309, "c": 9.941}, "sites": [["La", "2c", 0.25, 0.25, 0.2459], ["Rh", "2a", 0.75, 0.25, 0], ["Cu", "2c", 0.25, 0.25, 0.6271], ["Ga", "2b", 0.75, 0.25, 0.5], ["Ga", "2c", 0.25, 0.25, 0.8763]], "relaxed_in": "r²SCAN", "starting_structure": "a calculated one from the Open Quantum Materials Database"}, "ground_state": {"method": "r²SCAN", "program": "dft", "energy_above_hull_meV_per_atom": 1, "magnetic_order": "none"}, "notes_on_the_results": {"notes": ["At Cu, a coarser mesh of k-points changes the gradient by 6%.", "By Löwdin's projections, Cu's d orbitals hold 9.68 electrons, and dxy + dx²−y² − (dxz + dyz)/2 − dz² is −0.01, with z along the axis of Vzz. These counts move charge from anions to cations, so they compare only between sites with like neighbours, and to about 0.03 electron. A positive imbalance makes Vzz more positive, but uneven p orbitals, which aren't counted, often outweigh it.", "At La, Rh, Ga1 and Ga2, a coarser mesh of k-points may change the gradient by up to a quarter, or by 0.04 × 10²¹ V/m² where it is small."]}, "run_times": {"this_property": ["r²SCAN single point with electric field gradients (10 atoms, 2,250 k-points): 25 s on 16 vCPUs (AMD EPYC).", "r²SCAN single point with electric field gradients (10 atoms, 1,024 k-points): 40 s on 4 vCPUs (AMD EPYC).", "r²SCAN single point (10 atoms, 486 k-points): 31 s on 4 vCPUs (AMD EPYC).", "Together these used 11 vCPU-minutes."]}}